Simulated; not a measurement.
{"formula": "Re2P", "space_group": "Pnma", "property": "relaxed structure and ground state", "method": {"name": "optB88-vdW", "program": "VASP 6.6.1", "in_general": "The crystal is relaxed with density functional theory in VASP, a plane-wave PAW code, using optB88-vdW, a nonlocal van der Waals functional, with spin. DFT starts from a learned potential's guess (PET-MAD or PET-OMat) where that lies near the starting structure, and from the starting structure too where the guess goes far. A few collinear magnetic orders are tried wherever a moment survives, and the relaxation keeps the starting symmetry unless such an order lowers it. All this is at 0 K, for perfectly ordered crystals, without zero-point energy, spin–orbit coupling or a Hubbard U. VASP gives the energies, forces and stresses, and our own optimiser moves the atoms and the cell, with the stress corrected for the finite cutoff."}, "structure": {"cell": {"a": 5.572, "b": 2.969, "c": 10.149}, "sites": [["Re", "4c", 0.1472, 0.25, 0.2128], ["Re", "4c", 0.1735, 0.25, 0.935], ["P", "4c", 0.0973, 0.25, 0.6027]], "relaxed_in": "optB88-vdW", "starting_structure": "a measured one from the Crystallography Open Database", "before_relaxation": {"space_group": "Pnma", "cell": {"a": 5.54, "b": 2.939, "c": 10.04}, "sites": [["Re", "4c", 0.148, 0.25, 0.215], ["Re", "4c", 0.1705, 0.25, 0.9345], ["P", "4c", 0.105, 0.25, 0.61]]}}, "values": {"volume_Å3_per_atom": 13.99, "density_g_per_cm3": 15.96, "formation_energy_eV_per_atom": -0.23, "band_gap_eV": 0.0, "magnetic_order": "none"}, "measured": ["Measured at an unlisted temperature: a = 5.540 Å, b = 2.939 Å and c = 10.040 Å (Wyckoff, Crystal Structures, volume 1, 1963; COD 9009204). The relaxed volume is 2.7% larger. In the measured cell, the relaxed fractional coordinates put every atom within 0.09 Å of its measured place."], "notes_on_the_results": {"notes": ["Relaxed Re₂P: space group Pnma, 12 atoms in the primitive cell, 13.99 Å³ per atom, 15.96 g/cm³", "Neighbours: Re1 has 4 P (2 at 2.34 and 2 at 2.75 Å, the nearest two 79° apart) and 9 Re at 2.76 to 2.97 Å. Re2 has 3 P (1 at 2.39 and 2 at 2.60 Å) and 9 Re at 2.76 to 2.97 Å [1 more P at 3.23 Å]. P has 7 Re at 2.34 to 2.75 Å and 2 P at 2.78 Å.", "Formation energy: −0.230 eV per atom, from hcp Re (space group P6_3/mmc) and black P (space group Cmce; measured enthalpies usually start from red P or else from white P, which lies higher).", "Magnetism: no moments. No lower state came from starting with parallel spins.", "Band gap (optB88-vdW): none, so it is a metal. The density of states at the Fermi level, averaged over about 0.1 eV, is 0.47 per eV per atom."]}, "run_times": {"this_calculation": ["VASP, optB88-vdW single point, 4 runs (12 atoms): from 68 s (162 k-points, light settings) to 2.4 min (270 k-points) on 16 vCPUs (AMD EPYC), summing to 7.3 min.", "The learned potential PET-OMat, finite-difference Hessian to precondition DFT's relaxation, 2 runs (12 atoms): 9 to 13 s each on 4 vCPUs (AMD EPYC).", "VASP, optB88-vdW relaxation, 2 runs (12 atoms, 4 steps): 3.8 min (112 k-points) and 6.3 min (270 k-points) on 16 vCPUs (AMD EPYC).", "VASP, optB88-vdW single point with band energies (12 atoms, 270 k-points, bands at 150 k-points): 4.8 min on 16 vCPUs (Intel Xeon).", "Together these used 6.0 vCPU-hours."]}}